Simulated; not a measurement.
{"formula": "GaAl3O6", "space_group": "P-1", "property": "point defect", "of": {"defect": "interstitial Al"}, "method": {"name": "r²SCAN supercell at one k-point, searched from several starting structures in PBEsol, corrected for its size, and set against HSE06's band edges, with the energies of the states that are stable or nearly so from a larger supercell of 240 atoms", "program": "VASP 6.6.1, with our DFT code for the band edges and the permittivity, and pydefect 0.10.1 for the correction", "known_error": "This sort of defect wasn't checked systematically, but donors' levels deeper than 0.1 eV were 0.4 eV from measured ones on average, and anion vacancies' 0.6 eV; formation energies were 0.5 eV off for Schottky and Frenkel pairs, nearly all in halides, and a like calculation of neutral oxygen vacancies was 0.8 eV off; those tests had no larger supercell."}, "notes": ["Charges from +3 to +1 were calculated, in a supercell of 120 atoms whose images lie 10.2 Å apart. There, at one mean-value k-point, away from Γ, VASP relaxed 44 defect structures with PBEsol, and then, with r²SCAN, the best at each charge that the defect held. A relaxation stops, often at its first step in the second functional, once it is predicted to gain under 4 meV more in the first or 8 meV in the second, and that gain is counted. One that runs out of steps may have up to 50 meV left. The size correction (after Kumagai and Oba) uses a static permittivity of 8.2 to 9.6 by axis.", "The remaining notes are on the crystal's structure and ground state.", "The gap in r²SCAN is typically 20 to 30% too narrow, by our tests."], "caution": "Some of these results are doubtful; see the notes after them.", "structure": {"cell": {"a": 5.67, "b": 5.864, "c": 6.13, "alpha": 76.17, "beta": 76.28, "gamma": 89.99}, "sites": [["Ga", "2i", 0.2041, 0.2051, 0.181], ["Al", "2i", 0.2035, 0.7043, 0.1822], ["Al", "2i", 0.3173, 0.0799, 0.6822], ["Al", "2i", 0.3179, 0.579, 0.6813], ["O", "2i", 0.1093, 0.3299, 0.6803], ["O", "2i", 0.1165, 0.8329, 0.6678], ["O", "2i", 0.2577, 0.5078, 0.003], ["O", "2i", 0.2586, 0.9907, 0.0034], ["O", "2i", 0.433, 0.6613, 0.3453], ["O", "2i", 0.4389, 0.1643, 0.3518]], "relaxed_in": "r²SCAN", "starting_structure": "an ordered model of a disordered alloy, made by putting other elements into a structure from the Materials Project or the Crystallography Open Database and relaxing it with the learned potential PET-OMat"}, "values": {"host_band_gap_eV": 5.76, "stable_charges": [3, 1], "further_charges_may_be_stable": true, "transition_levels": [{"charges": "+3/+1", "above_valence_band_eV": 3.92, "below_conduction_band_eV": 1.84}], "formation_energy_with_fermi_level_at_valence_band_top_eV": {"+3": -4.76, "+2": -0.71, "+1": 3.1}, "formation_energy_with_fermi_level_in_mid_gap_eV": 3.89, "growth_for_these_energies": {"favours_the_defect": "most", "chemical_potentials_from_elements_at_0_K_eV": {"Al": -3.23}, "in_equilibrium_with": ["the phases into which the crystal would decompose, in its place", "solid Al₂O₃ from the Materials Project", "solid GaO from our own calculations"]}, "opposite_growth": {"chemical_potentials_from_elements_at_0_K_eV": {"Al": -6.62}, "in_equilibrium_with": ["the phases into which the crystal would decompose, in its place", "O₂ gas at 1000 K and 1 bar", "solid Ga₂O₃ from the Materials Project"], "adds_to_formation_energy_eV": 3.39}, "capture_of_a_carrier": {"charge_before": 1, "captures": "hole", "zero_phonon_line_eV": 3.81, "relaxation_energy_eV": 1.43, "mean_phonon_energy_meV": 84, "huang_rhys_factor": 17.0, "classical_barrier_to_nonradiative_capture_eV": 0.99, "emission_peak_if_radiative_eV": 2.38, "emission_width_at_300_K_eV": 0.85}}, "ground_state": {"method": "r²SCAN", "program": "our DFT code", "energy_above_hull_meV_per_atom": 12, "magnetic_order": "none"}, "notes_on_the_results": {"notes": ["Aligned by the mean electrostatic potential, HSE06's valence-band top lies 0.90 eV below r²SCAN's, and its conduction-band bottom 0.22 eV above r²SCAN's, whose gap is 4.64 eV with the supercell's settings. Unless it is said below, a deep level stays put while those edges move, so its depth changes by that edge's shift.", "With r²SCAN, VASP also relaxed the states that are stable or nearly so in a larger supercell, of 240 atoms whose images lie 14.1 Å apart, and corrected them likewise. That changed their energies by +0.09 eV at +3, +0.07 eV at +2 and −0.03 eV at +1. The results include those changes, while the structures, the relaxation that follows a capture and any other state's energy are the first cell's. Counting from the valence-band top, the first cell alone gave (+3/+1) at 3.99 eV; (+1/0) shallow, about 0.066 eV from the conduction-band bottom by a hydrogen-like model. Not all of that is settled.", "The level (+3/+1) takes more than one electron at once (negative U), and there the charge +2 lies 0.12 eV higher.", "At a charge of +3, it has 6 O at 1.80 to 2.05 Å, and one Ga atom has moved 1.5 Å away from it. At a charge of +1, it has 5 O at 1.78 to 2.14 Å, and one Ga atom has moved 1.5 Å away from it.", "These energies put the crystal 12 meV per atom above its competing phases of other formulas, which is within the functional's error, so it is taken as level with them, which narrows the chemical potentials' range or fixes them. From its element at 0 K, whatever else that would form, it costs 3.23 eV less.", "At a charge of +1 the defect can capture a hole from the valence-band top, which frees 3.81 eV. The atoms then move, by 2.0 amu^½ Å in mass-weighted distance, and give 1.43 eV to phonons, so the emission peaks at 2.38 eV. Of that relaxation, 0.37 eV is the correction for the cell's size, mostly for the ions' polarisation beyond it. The motion and its forces are only those within the cell. By the forces that set off that motion, the phonons' mean energy is 84 meV, and so the Huang–Rhys factor is 17. That makes the band 0.82 eV wide at half its height in the cold, and 0.85 eV at 300 K. The two states' parabolas cross 0.99 eV up, which is the classical barrier to capture without light. Any error in HSE06's gap passes into these energies. This capture is at the level (+2/+1), 3.81 eV above the valence-band top and 1.95 eV below the conduction-band bottom. That isn't among the levels above, since the state at a charge of +2 misses being stable by 0.12 eV where it comes nearest. In that state, with one unpaired electron and 46% of the atoms' spin on one Ga, it has 6 O at 1.78 to 2.11 Å, and one Ga atom has moved 1.4 Å away from it. Stiff modes rule the phonons' mean energy, so the Huang–Rhys factor is a lower bound. The hole is taken from its band's edge, though by this method it first traps itself in this crystal, by 0.67 eV, which would lower the zero-phonon line by as much. In our tests in GaN, this method's emission peaks were 0.15 to 0.9 eV too low.", "No run was made at a negative charge, since the search stops where PBEsol shows no level of the defect's own for more electrons, so such a state isn't ruled out. No search was made for a distortion that traps its electron on the host's atoms, and one so light is taken to stay free.", "No charge more negative than +1 was calculated. The defect may rearrange again to take more carriers, so which of those are stable isn't known.", "These numbers aren't settled, and are only for information. With the Fermi level at the valence-band top, the formation energy came out at 8.79 eV at a charge of 0. Counted from the valence-band top, the runs put the level (+1/0) at 5.70 eV.", "O₂ is taken as no richer than at 1000 K and 1 bar, and all else is at 0 K. With the Fermi level less than 1.59 eV above the valence-band top its energy is below zero, so it would form until it had pushed the Fermi level back.", "The size correction reaches 2.0 eV in the first supercell, so the energy at a charge of +3 is less sure. Each charge's spin was chosen in PBEsol, at a k-point that splits degenerate levels, so a higher one may be the true one. Only its likeliest places were calculated, so a lower one may have been missed. Only the nearest neighbours are listed, so longer bonds may be left out. HSE06 often makes so wide a gap too narrow, by a few tenths of an eV or, in the widest, by over 2 eV, so levels may lie further from one edge or both than is given, and one just inside the true gap may be missed. The edges' error also passes into the formation energies of charged states, and of those with a shallow or localised carrier."]}, "run_times": {"this_property": ["Our DFT code, r²SCAN single point (20 atoms, 48 k-points): 9 s on 4 vCPUs (Intel Xeon 6975P-C).", "Our DFT code, HSE06 single point with band energies (20 atoms, 36 k-points, bands at 6 k-points): 82 s on 16 vCPUs (AMD EPYC).", "Our DFT code, r²SCAN single point with band energies (20 atoms, 100 k-points, bands at 4 k-points): 10 s on 4 vCPUs (AMD EPYC 9R45).", "Our DFT code, r²SCAN DFPT Γ-point phonons, permittivity and Born charges with their ground state (20 atoms, 48 k-points, further k-points of its own for the field's response): 4 s on one H100 GPU.", "pydefect, finite-size charge corrections, 53 runs: 2 to 3 s each on 4 vCPUs, summing to 2.1 min.", "Its runs, timed or not, include those on the perfect crystal, and any on an element, but not those behind its hull of competing phases."]}}